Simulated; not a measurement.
{"formula": "AgAlSnTe4", "space_group": "I-4", "property": "Pockels effect", "method": {"name": "r²SCAN perturbation theory for χ⁽²⁾, the Raman tensors and the Born charges, and r²SCAN+rVV10 finite displacements for the vibrations at Γ, in a clamped cell at 0 K and at low optical frequency", "program": "The DFT code, with our own scripts for combining those by Veithen, Gonze and Ghosez's formula", "known_error": "In our tests on three crystals whose gaps in r²SCAN are under 1.5 eV, CdSe's r was 0.9 times the measured one, GaAs's 1.4 times, and CuCl's had the wrong sign."}, "notes": ["r is in Voigt's notation, with x, y and z along a, b and c. Symmetry gives the entries that aren't listed, and all change sign in the inverted crystal.", "Each largest value is over all polarisations of the light and directions of the field. The field's sense, which isn't given, is the one that makes r positive, and its parts' signs follow that.", "A field E changes the refractive index n by −n³rE/2.", "The values leave out spin–orbit coupling.", "The remaining notes are on the crystal's structure and ground state.", "r²SCAN+rVV10 puts Cu's and Ag's filled d levels too high, so such a compound's gap is typically 0.6 to 1.1 eV too narrow, and can close.", "With spin–orbit coupling a gap in r²SCAN+rVV10 is usually too narrow, so it needn't be nearer the real one than the gap without."], "structure": {"cell": {"a": 6.252, "c": 11.812}, "sites": [["Ag", "2a", 0, 0, 0], ["Al", "2c", 0, 0.5, 0.25], ["Sn", "2b", 0, 0, 0.5], ["Te", "8g", 0.2382, 0.2608, 0.6424]], "relaxed_in": "r²SCAN+rVV10", "starting_structure": "a calculated one, made by putting other elements into a structure from the Materials Project or the Crystallography Open Database and relaxing it with the learned potential PET-OMat"}, "values": {"largest_r_pm_per_V": 10.4, "largest_n3r_pm_per_V": 310, "largest_n3r_over_the_permittivity_along_the_field_pm_per_V": 26.4, "of_the_largest_r": {"light_polarised": "at θ = 52° from z and φ = −38° from x", "field": "at θ = 61° from z and φ = −33° from x", "electrons_part_pm_per_V": 7.65, "ions_part_pm_per_V": 2.71, "clamped_permittivity_along_the_field": 11.8, "vibrations_that_give_most": [{"frequency_cm-1": 43, "part_pm_per_V": 1.27, "kinetic_energy": "62% on Te and 33% on Ag"}, {"frequency_cm-1": 68, "part_pm_per_V": 1.07, "kinetic_energy": "61% on Te and 25% on Sn"}, {"frequency_cm-1": 129, "part_pm_per_V": 0.46, "kinetic_energy": "50% on Te and 43% on Ag"}]}, "r_pm_per_V": {"r41": -8.81, "r63": -7.81, "r51": 3.09, "r13": 2.04}, "electrons_parts_pm_per_V": {"r41": -6.44, "r63": -6.61, "r51": 1.59, "r13": 1.63}, "ions_parts_pm_per_V": {"r41": -2.37, "r63": -1.2, "r51": 1.5, "r13": 0.41}, "refractive_indices_for_light_polarised": {"across c": 3.089, "along c": 3.129}}, "ground_state": {"method": "r²SCAN+rVV10", "program": "dft", "energy_above_hull_meV_per_atom": 8, "magnetic_order": "none"}, "notes_on_the_results": {"notes": ["The electrons' response keeps r²SCAN's own gap, which is about 0.8 eV on its k-mesh, though a mesh can miss the band edges. The cell is clamped, as above its acoustic resonances, so the part that a piezoelectric strain adds is left out.", "The product n³r is largest for about the same light and field as r.", "The ratio of n³r to the clamped permittivity along the field is largest for about the same light and field as r."]}, "run_times": {"this_property": ["r²SCAN DFPT Raman tensors and χ⁽²⁾ with their ground state (7 atoms, 4×4×4 k-mesh, 8×8×8 k-mesh for the density and further k-points of its own for the field's response): 10 min on 16 vCPUs (AMD EPYC).", "r²SCAN+rVV10 finite-difference Γ-point phonons with their ground state (7 atoms, 5×5×5 k-mesh): 68 s on 16 vCPUs (AMD EPYC).", "r²SCAN DFPT permittivity and Born charges with their ground state (7 atoms, 5×5×5 k-mesh, 7×7×7 k-mesh for the density and further k-points of its own for the field's response): 50 s on 16 vCPUs (AMD EPYC).", "Together these used 3.3 vCPU-hours."]}}